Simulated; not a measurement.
{"series": "B atoms through openings in monolayer 1H-WS₂", "what_changes": "the opening", "about": "These values are gathered from the members' own records, and the series may have further members that aren't given here. A pair of members is compared in the methods that have both. The methods disagree on it if two put it in opposite orders, each by more than any stated margin, and it's otherwise too close to tell if one is within that margin. Signs are counted likewise. A percentage is null where the mean size is within the margin. Agreement between methods doesn't show that they're right.", "quantities": [{"quantity": "the barrier for one neutral atom to pass through, from where it lands on the upper face (0 where it falls into the opening; a low one can hide a deep trap, as it leaves out the energy to get away), in eV", "methods_and_checks": ["Plane-wave PAW DFT in VASP 6.6.1, on a neutral, free-standing sheet. r²SCAN+rVV10 (in TaS₂ and NbS₂, rev-vdW-DF2) relaxed the minima and paths, which the learned potential PET-MAD-S 1.6 proposed, and the other functionals are single points at its structures. Energies are static, with no zero-point terms. This kind missed its only measured barrier: r²SCAN+rVV10 gives 4.2 eV for H through flat graphene, four times the 1.0 eV that one lab infers for it (Sun et al., arXiv:1912.09220), perhaps of another process. H's binding to graphene is within 3% of a value inferred from its lifetime on graphite, and Si's bond in graphene's vacancy within 4% of its imaged length. Six of seven observed sites or moments are right. The exception is H on h-BN, which is seen on B in a thin film, and here rests unbonded. Nothing is checked for the chalcogenides, or for a barrier at a defect. The search can miss a lower path or minimum. Two random cases that were searched again, harder and from another seed, gave the same within 1 meV, which is too few to say how often. The cell's size is still untested for atoms. The other functionals are at the main one's lattice constant, so part of their spread is strain. In graphene and h-BN, RPBE gains about 0.8 eV for each Å by which the sheet's bonds lengthen in all, which can be most of a low barrier, and rev-vdW-DF2 a third of that. "], "members": [{"member": "no defect", "note": "In r²SCAN+rVV10 the top lies 1.6 eV under the free atom, so the barrier and any rate are only those of moving between two bound sites, and not of getting free.", "r²SCAN+rVV10": 0.49, "HSE06+D3(BJ)": 0.33, "rev-vdW-DF2": 0.41, "RPBE+D3(0)": 0.56}, {"member": "one S vacancy in the upper face", "note": "In r²SCAN+rVV10 the top lies 2.2 eV under the free atom, so the barrier and any rate are only those of moving between two bound sites, and not of getting free.", "r²SCAN+rVV10": 2.98, "HSE06+D3(BJ)": 2.93, "rev-vdW-DF2": 2.9, "RPBE+D3(0)": 2.96}, {"member": "two S vacancies, one in each face and as close as they can be", "note": "In r²SCAN+rVV10 the top lies 4.7 eV under the free atom, so the barrier and any rate are only those of moving between two bound sites, and not of getting free. In r²SCAN+rVV10 the opening holds the atom 3.4 eV more tightly than the perfect sheet's face does, so getting away costs more than passing.", "r²SCAN+rVV10": 0.74, "HSE06+D3(BJ)": 0.77, "rev-vdW-DF2": 0.8, "RPBE+D3(0)": 0.82}], "agreement": {"margin": 0.1, "all methods": {"on_each_member's_sign": {"agree": 3, "disagree": 0}, "on_each_pair's_order": {"agree": 3, "disagree": 0}}, "HSE06+D3(BJ) against r²SCAN+rVV10": {"on_each_member's_sign": {"agree": 3, "disagree": 0}, "on_each_pair's_order": {"agree": 3, "disagree": 0}, "mean_difference": -0.06, "mean_absolute_difference_as_percent_of_the_mean_size": 5.7, "mean_absolute_difference_in_changes_between_members_as_percent_of_their_mean_size": 7.6}, "rev-vdW-DF2 against r²SCAN+rVV10": {"on_each_member's_sign": {"agree": 3, "disagree": 0}, "on_each_pair's_order": {"agree": 3, "disagree": 0}, "mean_difference": -0.0333, "mean_absolute_difference_as_percent_of_the_mean_size": 5.2, "mean_absolute_difference_in_changes_between_members_as_percent_of_their_mean_size": 5.6}, "RPBE+D3(0) against r²SCAN+rVV10": {"on_each_member's_sign": {"agree": 3, "disagree": 0}, "on_each_pair's_order": {"agree": 3, "disagree": 0}, "mean_difference": 0.0433, "mean_absolute_difference_as_percent_of_the_mean_size": 4.0, "mean_absolute_difference_in_changes_between_members_as_percent_of_their_mean_size": 4.0}}}, {"quantity": "the atom's binding energy in the deepest minimum that was found at the opening with the sheet's atoms in their places, from the free atom (positive where it binds), in eV", "methods_and_checks": ["Plane-wave PAW DFT in VASP 6.6.1, on a neutral, free-standing sheet. r²SCAN+rVV10 (in TaS₂ and NbS₂, rev-vdW-DF2) relaxed the minima and paths, which the learned potential PET-MAD-S 1.6 proposed, and the other functionals are single points at its structures. Energies are static, with no zero-point terms. This kind missed its only measured barrier: r²SCAN+rVV10 gives 4.2 eV for H through flat graphene, four times the 1.0 eV that one lab infers for it (Sun et al., arXiv:1912.09220), perhaps of another process. H's binding to graphene is within 3% of a value inferred from its lifetime on graphite, and Si's bond in graphene's vacancy within 4% of its imaged length. Six of seven observed sites or moments are right. The exception is H on h-BN, which is seen on B in a thin film, and here rests unbonded. Nothing is checked for the chalcogenides, or for a barrier at a defect. The search can miss a lower path or minimum. Two random cases that were searched again, harder and from another seed, gave the same within 1 meV, which is too few to say how often. The cell's size is still untested for atoms. The other functionals are at the main one's lattice constant, so part of their spread is strain. In graphene and h-BN, RPBE gains about 0.8 eV for each Å by which the sheet's bonds lengthen in all, which can be most of a low barrier, and rev-vdW-DF2 a third of that. "], "members": [{"member": "no defect", "note": "In r²SCAN+rVV10 a minimum with an atom of the sheet out of its place lies 1.25 eV deeper.", "r²SCAN+rVV10": 2.06, "HSE06+D3(BJ)": 2.16, "rev-vdW-DF2": 2.03, "RPBE+D3(0)": 2.03}, {"member": "one S vacancy in the upper face", "r²SCAN+rVV10": 5.15, "HSE06+D3(BJ)": 5.42, "rev-vdW-DF2": 5.05, "RPBE+D3(0)": 4.91}, {"member": "two S vacancies, one in each face and as close as they can be", "r²SCAN+rVV10": 5.42, "HSE06+D3(BJ)": 5.72, "rev-vdW-DF2": 5.24, "RPBE+D3(0)": 5.11}], "agreement": {"margin": 0.1, "all methods": {"on_each_member's_sign": {"agree": 3, "disagree": 0}, "on_each_pair's_order": {"agree": 3, "disagree": 0}}, "HSE06+D3(BJ) against r²SCAN+rVV10": {"on_each_member's_sign": {"agree": 3, "disagree": 0}, "on_each_pair's_order": {"agree": 3, "disagree": 0}, "mean_difference": 0.223, "mean_absolute_difference_as_percent_of_the_mean_size": 5.3, "mean_absolute_difference_in_changes_between_members_as_percent_of_their_mean_size": 6.0}, "rev-vdW-DF2 against r²SCAN+rVV10": {"on_each_member's_sign": {"agree": 3, "disagree": 0}, "on_each_pair's_order": {"agree": 3, "disagree": 0}, "mean_difference": -0.103, "mean_absolute_difference_as_percent_of_the_mean_size": 2.5, "mean_absolute_difference_in_changes_between_members_as_percent_of_their_mean_size": 4.5}, "RPBE+D3(0) against r²SCAN+rVV10": {"on_each_member's_sign": {"agree": 3, "disagree": 0}, "on_each_pair's_order": {"agree": 3, "disagree": 0}, "mean_difference": -0.193, "mean_absolute_difference_as_percent_of_the_mean_size": 4.6, "mean_absolute_difference_in_changes_between_members_as_percent_of_their_mean_size": 8.3}}}]}